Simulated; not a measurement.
{"material": "amorphous Si₇₇B₁₈H₅ at 2.435 g/cm³", "nominal_atomic_percent": {"B": 18.0, "H": 5.0, "Si": 77.0}, "how_its_cells_were_made": "Learned potentials (NEPs) cooled 6 melts of about 104 atoms (starting temperature 2300 to 2600 K) at 5 to 22 K/ps, at the stated density. Of several coolings of each, the amorphous one of lowest energy was annealed by the learned potential PET-MAD. The amorphous ones were 6 from NEP89. VASP, in r²SCAN+rVV10 without spin, then relaxed each glass's atoms at 0 K. Springs hindered gas molecules from forming while it was hot. The density is an input. So fast a quench leaves far more dangling bonds than a real film has, and the composition may really crystallise or unmix.", "cell": "Number 1 of 6. One cell's values scatter about the glass's.", "atoms_in_the_cell": {"B": 19, "H": 5, "Si": 80}, "structure": {"method": "A learned potential's quench, last relaxed in r²SCAN+rVV10 by our DFT code.", "cubic_cell_side_angstrom": 11.878, "positions_angstrom": {"B": [[7.58, 2.36, 8.68], [0.62, 10.02, 9.77], [2.69, 10.31, 1.25], [3.77, 9.56, 11.83], [2.08, 3.13, 3.59], [2.54, 9.79, 6.78], [4.31, 10.81, 0.99], [2.18, 1.44, 3.51], [4.41, 11.03, 11.05], [8.18, 1.06, 1.8], [6.14, 4.92, 6.81], [3.12, 5.99, 3.22], [6.09, 2.04, 4.45], [6.84, 9.82, 5.4], [0.55, 11.8, 10.27], [2.59, 2.83, 10.23], [3.35, 4.36, 3.75], [11.21, 8.93, 10.14], [7.76, 11.46, 2.62]], "H": [[1.09, 3.72, 3.2], [6.99, 9.83, 6.61], [3.26, 0.9, 3.57], [6.13, 6.23, 2.23], [3.5, 11.74, 10.64]], "Si": [[11.5, 2.35, 7.72], [11.87, 10.28, 3.47], [3.23, 2.36, 0.21], [10.09, 5.47, 5.09], [4.31, 7.16, 4.41], [6.76, 6.88, 6.77], [11.42, 2.44, 0.8], [0.01, 7.11, 9.82], [10.1, 9.3, 4.55], [7.68, 3.76, 7.29], [9.5, 2.56, 2.11], [8.99, 7.42, 7.61], [9.28, 8.63, 9.62], [4.45, 4.36, 0.44], [8.17, 8.21, 1.03], [8.76, 4.99, 10.92], [10.99, 5.05, 10.28], [8.68, 11.8, 11.2], [3.2, 6.27, 7.97], [1.55, 1.55, 1.59], [9.81, 3.31, 4.3], [11.08, 1.75, 5.47], [5.93, 1.22, 8.25], [1.59, 11.58, 6.53], [4.93, 0.84, 0.67], [9.52, 1.82, 8.87], [6.19, 8.26, 2.26], [1.15, 1.66, 9.47], [2.17, 8.4, 0.61], [6.74, 7.96, 4.67], [2.66, 9.32, 10.06], [6.25, 4.73, 1.93], [5.77, 7.07, 10.23], [5.12, 0.95, 5.89], [1.18, 11.45, 0.39], [3.31, 6.32, 1.24], [0.16, 6.73, 5.26], [1.37, 7.03, 3.25], [4.0, 9.78, 8.19], [8.0, 7.19, 10.83], [3.86, 2.39, 8.7], [0.75, 0.39, 4.44], [7.27, 3.32, 10.37], [5.16, 10.7, 4.82], [11.62, 4.58, 8.11], [1.42, 5.47, 6.72], [0.29, 4.59, 0.31], [6.27, 1.03, 2.71], [5.61, 11.06, 9.37], [9.46, 11.58, 7.96], [2.99, 1.65, 6.65], [2.3, 6.88, 10.0], [8.85, 10.49, 1.21], [7.84, 2.45, 5.3], [11.81, 11.36, 8.3], [8.5, 4.53, 1.32], [10.71, 1.11, 10.82], [2.05, 9.35, 3.04], [5.26, 3.64, 3.72], [11.65, 6.47, 1.59], [5.71, 10.57, 2.47], [11.73, 8.37, 0.21], [4.83, 7.88, 0.36], [4.61, 5.11, 5.48], [8.94, 7.25, 4.17], [5.02, 7.74, 8.08], [9.11, 0.55, 5.85], [8.3, 10.78, 4.45], [4.64, 4.48, 8.14], [3.35, 9.24, 5.01], [7.11, 1.56, 0.1], [11.18, 10.4, 1.3], [7.93, 10.5, 9.36], [5.47, 4.77, 10.3], [0.86, 9.18, 7.79], [2.51, 3.71, 5.6], [9.54, 5.18, 7.33], [10.9, 8.37, 6.51], [9.39, 6.54, 2.07], [2.31, 4.72, 11.05]]}}, "density": {"method": "It's an input.", "g_per_cm3": 2.43}, "pressure": {"method": "The static pressure at that density, in r²SCAN+rVV10 by our DFT code.", "known_error": "It was within 1.5 GPa of VASP's in 19 films. It depends on the quench, and isn't a prediction of a deposited film's stress.", "gpa": 1.9}, "thermal_conductivity": {"method": "Calculated by the harmonic theory of Allen and Feldman, in r²SCAN+rVV10 without spin, by our plane-wave PAW DFT code. That relaxed the cell's atoms again at its volume, to 0.003 eV/Å, and found its force constants by perturbation theory, at 500 eV and the k-point (¼, ¼, ¼). They were interpolated to 4×4×4 wavevectors. The long-ranged forces of the Born charges are left out in this cell, where the filled and empty levels at that k-point, which may be a defect's, lie within 0.5 eV, and the levels there are smeared by 0.05 eV. A mode's diffusivity sums its couplings to the others by the heat flux, and we gave that sum's delta function a Gaussian's standard deviation of 1.2 meV, which is four spacings of the lower half of the modes. The modes have Bose–Einstein statistics, and the structure is frozen at every temperature. Anharmonicity, the long free paths of sound waves, any electrons' heat and a film's interfaces are left out.", "known_error": "It failed its check, and can read far too low. For 17 films of silicon nitride, silicon and carbon at room temperature, it gave a median 0.7 of the measured value, and 0.4 to 1.0 for eight in ten. It told them apart no better than one constant does. Hydrogenated silicon came out at a third of the measured value, and a bulk diamond-like carbon at under a tenth. Three carbon films read 0.8 to 1.5 at room temperature, and 0.4 to 0.9 at 100 K.", "cautions": ["Some of these results are doubtful; see the notes after them."], "at_300_k_w_per_m_k": 0.737, "along_x_y_and_z_at_300_k_w_per_m_k": [0.807, 0.711, 0.694], "by_temperature_w_per_m_k": {"100 K": 0.438, "150 K": 0.579, "200 K": 0.659, "250 K": 0.707, "300 K": 0.737, "400 K": 0.77, "500 K": 0.787, "600 K": 0.797}, "notes_on_the_results": {"cautions": ["In this cell, halving or doubling the Gaussian changes the value at 100 K by 12%."]}}, "run_times": ["r²SCAN+rVV10 relaxation, perturbation theory and Allen–Feldman sums in our DFT code (104 atoms): 647 s on 16 vCPUs (AMD EPYC)."]}